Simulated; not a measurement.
{"formula": "LiPuSn2Se4", "space_group": "P2/m", "property": "magnetic ground state among collinear orders", "method": {"name": "r²SCAN+rVV10", "program": "dft", "known_error": "On compounds of Ce, Yb and the actinides in our tests, it told rightly whether a magnet has a net moment or is an antiferromagnet in 29 of 41, and gave moments to 30 of 43 that have no magnetic order."}, "notes": ["The moments are spins alone, and a site's is that within a sphere whose radius is about 0.4 of its atom's shortest bond.", "A label such as Se1 counts that element's sites, in the structure's order.", "The values with spin–orbit coupling rest on a further run, with no atom moved and the spins started along c. All the others leave it out. A small change in an actinide's spin doesn't show that the coupling matters little.", "A partly filled 5f shell has several states in r²SCAN, and a calculation can end in one that is up to 0.1 eV per atom above the lowest, with another gap and another ranking of the magnetic orders.", "The moments on plutonium are the spins alone, without the orbital moment, which opposes the spin and is usually as large or larger. The real moments on plutonium, and their order, may be quite different, or they may vanish. With five 5f electrons plutonium's real moment is about 1 μB at most, and with six it is zero, so a larger spin here doesn't mean a larger real moment.", "r²SCAN puts the filled 5f levels of plutonium too high and the empty ones too low, so the real gap may be much wider than r²SCAN's."], "caution": "Some of these results are doubtful; see the notes after them.", "values": {"magnetic_order": "antiferromagnetic", "kind_of_order_is_decided_in_this_method": true, "net_moment_μB_per_formula_unit": 0.0, "site_moments_μB": {"Pu": [4.82, -4.82], "Se1": [0.04, -0.04], "Se2": [0.03, -0.03]}, "with_spin_orbit": {"sizes_of_spin_moments_μB": {"Pu": 4.63}}, "without_it_on_the_same_k_points": {"sizes_of_spin_moments_μB": {"Pu": 4.82}}}, "structure": {"cell": {"a": 7.105, "b": 4.18, "c": 7.352, "beta": 108.87}, "sites": [["Li", "1a", 0, 0, 0], ["Pu", "1e", 0.5, 0.5, 0], ["Sn", "1f", 0, 0.5, 0.5], ["Sn", "1g", 0.5, 0, 0.5], ["Se", "2m", 0.2499, 0, 0.7634], ["Se", "2n", 0.2448, 0.5, 0.2362]], "relaxed_in": "r²SCAN+rVV10", "starting_structure": "a calculated one from the Alexandria database"}, "ground_state": {"method": "r²SCAN+rVV10", "program": "dft", "energy_above_hull_meV_per_atom": 81}, "notes_on_the_results": {"notes": ["By their coarse meshes of k-points, the list's energies can be several meV off.", "Spins are parallel out to 4.18 Å, and opposed in all of the Pu–Pu pairs at 7.10 Å and in all at 7.35 Å. The spins form alternating (1 0 −1) layers, 5.9 Å apart.", "This is the lowest state found from eight collinear starts. The list's distances and energies, per Pu, are from rougher runs with fewer k-points, on the structure relaxed from parallel spins. With the two compared states relaxed and with the full k-points, this state lies 12.0 meV per Pu below parallel spins. The list leaves out further states, from −6.1 up."]}}